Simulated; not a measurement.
{"formula": "Cu2ZnGeSe4", "space_group": "I-42m", "property": "point defect", "of": {"defect": "Cr on Zn's site"}, "method": {"name": "HSE06 supercell at one k-point, with the atoms relaxed from where r²SCAN left them after a search in PBEsol, and corrected for its size, with r²SCAN's changes of energy in a larger supercell of 128 atoms", "program": "VASP 6.6.1, with our DFT code for the band gap and the permittivities, and pydefect 0.10.1 for the correction", "known_error": "Twelve levels of V to Ni in five semiconductors, none an oxide or halide, lay 0.2 eV too near the valence band on average and up to 0.75; those tests had no larger supercell, no relaxation in the hybrid and no host whose gap r²SCAN closes."}, "notes": ["Charges from +4 to −2 were calculated, in a supercell of 48 atoms whose images lie 10.4 Å apart. There, at one mean-value k-point, away from Γ, VASP relaxed 33 defect structures with PBEsol, and then, with r²SCAN, the best at each charge that the defect held. A relaxation stops, often at its first step in the second functional, once it is predicted to gain under 4 meV more in the first or 8 meV in the second, and that gain is counted. One that runs out of steps may have up to 50 meV left. The size correction (after Kumagai and Oba) uses a static permittivity of 12.8 to 13.3 by axis, from our DFT code's perturbation theory with r²SCAN. That functional gives this crystal a direct gap of only 0.09 eV, so the permittivity is a rough one, from a coarse k-mesh that avoids the points of high symmetry.", "Where Cr has a partly filled d or f shell, its levels are less sure, since its starting structures and spins are r²SCAN's, and a hybrid too can misplace such a shell.", "Only the nearest neighbours are listed, so longer bonds may be left out.", "The remaining notes are on the crystal's structure and ground state.", "Another structure of this formula, one from our own calculations in space group I-4, lies 5 meV per atom below the crystal.", "r²SCAN puts Cu's and Ag's filled d levels too high, so such a compound's gap is typically 0.6 to 1.1 eV too narrow, and can close."], "structure": {"cell": {"a": 5.58, "c": 11.187}, "sites": [["Cu", "4d", 0, 0.5, 0.25], ["Zn", "2a", 0, 0, 0], ["Ge", "2b", 0, 0, 0.5], ["Se", "8i", 0.2451, 0.2451, 0.3709]], "relaxed_in": "r²SCAN", "starting_structure": "a calculated one from the Materials Project"}, "values": {"host_band_gap_eV": 0.93, "stable_charges": [0], "transition_levels": []}, "ground_state": {"method": "r²SCAN", "program": "our DFT code", "energy_above_hull_meV_per_atom": 8, "magnetic_order": "none"}, "notes_on_the_results": {"notes": ["VASP then relaxed the perfect cell and four of the defect's structures in HSE06, on the same lattice. The perfect cell's atoms moved by up to 0.04 Å, which gained 0.13 eV, and the defect's structures were given the same moves beforehand. The valence-band top is the perfect cell's highest level, moved by r²SCAN's step from its k-point to the true top. The gap of 0.93 eV is HSE06's by our DFT code on r²SCAN's structure, plus the 0.13 eV by which relaxing widened it at the cell's k-point.", "With r²SCAN, VASP also relaxed the states that are stable or nearly so in a larger supercell, of 128 atoms whose images lie 15.8 Å apart, and corrected them likewise. That changed their energies by −0.14 eV at +1, −0.11 eV at 0 and −0.11 eV at −1. HSE06 wasn't run in that cell, and its energies at those charges are given the same changes.", "The defect is neutral at every Fermi level, with no level found in the gap. No positive state was found to be stable in the gap (though the crossing (+1/0) lies only 0.12 eV inside the valence band). No negative state was found to be stable in the gap (though the crossing (0/−1) lies only 0.22 eV inside the conduction band).", "Counting from the valence-band top, the study from r²SCAN's energies, in HSE06's gap of 0.80 eV on r²SCAN's structure, has (+1/0) at 0.35 eV.", "At a charge of 0, with four unpaired electrons and 95% of the atoms' spin on one Cr, it has 4 Se at 2.52 Å, where Zn had 4 Se at 2.48 Å.", "The defect's own relaxation in HSE06 gained 0.02 eV at +2, 0.04 eV at +1, 0.04 eV at 0 and 0.01 eV at −1."]}, "run_times": {"this_property": ["Our DFT code, r²SCAN single point (8 atoms, 75 k-points): 7 s on 4 vCPUs (AMD EPYC).", "Our DFT code, HSE06 single point with band energies, 2 runs (8 atoms, 5×5×5 k-mesh): 74 s (bands at 2 k-points) and 80 s (bands at 3 k-points) on 16 vCPUs (AMD EPYC).", "Our DFT code, HSE06 single point (8 atoms, 5×5×5 k-mesh): 39 s on 16 vCPUs (AMD EPYC).", "Our DFT code, r²SCAN single point with band energies (8 atoms, 147 k-points, bands at 4 k-points): 9 s on 4 vCPUs (AMD EPYC).", "Our DFT code, r²SCAN DFPT permittivity and Born charges with their ground state (8 atoms, 75 k-points): 11 min on 4 vCPUs (AMD EPYC).", "Our DFT code, r²SCAN DFPT Γ-point phonons with their ground state (8 atoms, 75 k-points): 12 min on 16 vCPUs (AMD EPYC).", "pydefect, finite-size charge corrections, 36 runs: 2 to 4 s each on 4 vCPUs, summing to 89 s.", "Its runs, timed or not, include those on the perfect crystal, and the semilocal search for the defect's structures."]}}